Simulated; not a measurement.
{"material": "Ag(111) on Ta₂B(101) (CuAl₂ structure)", "family": "metal films on borides", "design": {"metal": "Ag(111)", "substrate": "Ta2B(101)"}, "interface": "Ag(111) on Ta₂B(101) (CuAl₂ structure)", "metal_structure": "fcc", "model": "A clean film on a clean face, at 0 K. It is strained to a common cell with at least six of its atoms to a layer, and never to a smaller one or a multiple of that, even where the two lattices match, so it usually meets the face at many different sites. The work of adhesion is the work to part them, or twice the metal's surface energy if that is less. The contact angle follows from it by the Young–Dupré equation.", "method": "r²SCAN+rVV10 with PAW at 450 eV, in the DFT code. The learned potential PET-MAD searched for the face's reconstruction and the film's placing, and DFT relaxed the lowest that it found, with the ceramic's lower half held and the film's outer layers rigid. There is no dipole correction. Each material's crystal and surface energy, and an insulator's band edges, were calculated once beforehand, and aren't among this design's timed runs.", "check_against_measurements": {"summary": "The work of adhesion was compared with published wetting, mostly read at second hand (Samsonov 1973, Passerone 2006 and 2007, and others). Nearly all is of liquid drops, whose works were divided by 0.78, the median ratio of the liquids' measured tensions to the calculated surface energies. On 18 pairs, changes were 1.21 J/m² off, against 1.36 for predicting none. All 18 were calculated to wet fully, though 13 were measured at over 90°, perhaps on oxidised faces. Each value is then twice the metal's surface energy, whatever the substrate. With one disputed pair, Cu on TiB₂, the method is no better than predicting no change. The height is unchecked. Those pairs are all on TiB₂, ZrB₂ and HfB₂, so the other borides are unchecked, as are films of Sb, Bi and compounds.", "properties": {"work of adhesion": {"bar": "missed, with an error in a change of 1.21 J/m² where at most 0.45 was allowed, and 55% of signs right where 80% were needed", "least_change_taken_as_resolved": "1.3 J/m²"}}}, "work_of_adhesion_J_per_m2": 2.48, "work_to_part_J_per_m2": 2.72, "work_to_part_before_sides_relax_J_per_m2": 3.07, "work_to_part_by_PET_MAD_J_per_m2": 2.28, "contact_angle_degrees": 0, "metal_surface_energy_J_per_m2": 1.24, "ceramic_surface_energy_mean_of_both_faces_J_per_m2": 3.65, "first_layer_above_highest_ceramic_atom_angstrom": 2.15, "first_layer_to_nearest_ceramic_atom": {"Ag–Ta": {"least_angstrom": 2.65, "mean_angstrom": 2.83}, "Ag–B": {"least_angstrom": 2.35, "mean_angstrom": 3.29}}, "in_the_top_angstrom_of_a_cell_of_the_bare_face": "2 Ta and 1 B", "area_angstrom2": 87.1, "film_principal_strains": [0.0075, 0.002], "angle_as_laid_between_film_shortest_in_plane_bond_and_face_shortest_repeat_degrees": 7.6, "k_mesh": [5, 2, 1], "crystals": ["Ta₂B is indexed in I4/mcm, with a = 5.775 Å, c = 4.853 Å, as DFT relaxed it. It started from the Crystallography Open Database's entry 1511330, which PET-MAD relaxed first."], "structure_relaxed_by_PET_MAD": {"cell_angstrom": [[3.511, 4.586, 0.0], [-11.979, 9.171, 0.0], [0.0, 0.0, 30.204]], "elements": ["Ta", "Ta", "Ta", "Ta", "B", "B", "B", "B", "Ta", "Ta", "Ta", "Ta", "Ta", "Ta", "Ta", "Ta", "B", "B", "B", "B", "Ta", "Ta", "Ta", "Ta", "Ta", "Ta", "Ta", "Ta", "B", "B", "B", "B", "Ta", "Ta", "Ta", "Ta", "Ta", "Ta", "Ta", "Ta", "B", "B", "B", "B", "Ta", "Ta", "Ta", "Ta", "Ta", "Ta", "Ta", "Ta", "B", "B", "B", "B", "Ta", "Ta", "Ta", "Ta", "Ta", "Ta", "Ta", "Ta", "B", "B", "B", "B", "Ta", "Ta", "Ta", "Ta", "Ag", "Ag", "Ag", "Ag", "Ag", "Ag", "Ag", "Ag", "Ag", "Ag", "Ag", "Ag", "Ag", "Ag", "Ag", "Ag", "Ag", "Ag", "Ag", "Ag", "Ag", "Ag", "Ag", "Ag", "Ag", "Ag", "Ag", "Ag", "Ag", "Ag", "Ag", "Ag", "Ag", "Ag", "Ag", "Ag", "Ag", "Ag", "Ag", "Ag", "Ag", "Ag", "Ag", "Ag", "Ag", "Ag", "Ag", "Ag"], "positions_angstrom": [[-3.251, 8.539, 5.5], [-8.001, 8.539, 5.5], [2.738, 3.954, 5.5], [-2.012, 3.954, 5.5], [-5.694, 8.023, 5.976], [-10.444, 8.023, 5.976], [0.295, 3.438, 5.976], [-4.455, 3.438, 5.976], [-4.429, 5.758, 6.018], [-5.669, 10.343, 6.018], [-10.419, 10.343, 6.018], [0.321, 5.758, 6.018], [-2.055, 6.34, 7.234], [-6.805, 6.34, 7.234], [-8.044, 10.926, 7.234], [-0.816, 1.755, 7.234], [-6.669, 8.757, 7.446], [-11.419, 8.757, 7.446], [-0.68, 4.171, 7.446], [-5.43, 4.171, 7.446], [-4.363, 8.269, 7.908], [-9.113, 8.269, 7.908], [1.626, 3.683, 7.908], [-3.124, 3.683, 7.908], [-4.492, 5.802, 9.08], [-5.731, 10.388, 9.08], [-10.481, 10.388, 9.08], [0.258, 5.802, 9.08], [-2.155, 5.293, 9.565], [-6.905, 5.293, 9.565], [-8.145, 9.879, 9.565], [-0.916, 0.708, 9.565], [-2.101, 7.669, 9.727], [-6.851, 7.669, 9.727], [-8.09, 12.255, 9.727], [-0.862, 3.084, 9.727], [-4.503, 8.221, 11.006], [-9.26, 8.214, 11.015], [1.481, 3.629, 11.01], [-3.265, 3.636, 11.024], [-3.171, 6.033, 11.108], [-4.41, 10.614, 11.092], [-9.167, 10.612, 11.1], [1.574, 6.028, 11.104], [-5.608, 5.566, 11.64], [-6.856, 10.148, 11.638], [0.374, 0.968, 11.639], [-0.859, 5.568, 11.648], [-2.252, 7.693, 12.821], [-7.032, 7.683, 12.79], [-8.268, 12.255, 12.806], [-1.035, 3.092, 12.802], [-4.7, 7.216, 13.305], [-5.952, 11.769, 13.346], [1.276, 2.592, 13.322], [0.065, 7.212, 13.364], [-3.323, 5.059, 13.477], [-4.59, 9.641, 13.441], [-9.318, 9.618, 13.466], [1.404, 5.024, 13.461], [-5.705, 5.659, 14.804], [-6.97, 10.185, 14.881], [0.272, 0.989, 14.79], [-0.964, 5.631, 14.84], [-5.7, 7.971, 14.674], [-6.93, 12.527, 14.693], [0.286, 3.344, 14.716], [-0.919, 7.968, 14.762], [-3.406, 7.599, 15.269], [-8.114, 7.372, 15.294], [-9.4, 11.998, 15.292], [-2.05, 2.8, 15.305], [-8.63, 10.587, 17.576], [-6.95, 12.955, 17.009], [-9.691, 13.653, 17.539], [-12.733, 13.762, 17.57], [-7.908, 15.848, 17.459], [-10.987, 16.082, 17.891], [-13.711, 16.427, 17.521], [-16.781, 16.573, 17.637], [-11.951, 18.72, 16.646], [-15.033, 18.953, 17.49], [-5.78, 10.365, 17.591], [-3.99, 12.674, 17.828], [-7.344, 9.734, 20.055], [-5.634, 12.01, 19.974], [-8.459, 12.394, 19.848], [-11.299, 12.8, 19.917], [-6.716, 14.659, 19.88], [-9.522, 15.087, 20.027], [-12.494, 15.434, 20.058], [-15.32, 15.812, 19.913], [-10.706, 17.779, 20.016], [-13.55, 18.114, 19.869], [-16.471, 18.446, 19.948], [-14.71, 20.714, 20.038], [-6.019, 8.694, 22.351], [-4.264, 10.987, 22.351], [-7.138, 11.369, 22.351], [-10.012, 11.752, 22.351], [-5.383, 13.662, 22.351], [-8.257, 14.044, 22.351], [-11.131, 14.426, 22.351], [-14.005, 14.809, 22.351], [-9.376, 16.719, 22.351], [-12.25, 17.101, 22.351], [-15.124, 17.484, 22.351], [-13.369, 19.776, 22.351], [-8.681, 10.732, 24.704], [-6.926, 13.025, 24.704], [-9.8, 13.407, 24.704], [-12.674, 13.79, 24.704], [-8.045, 15.7, 24.704], [-10.919, 16.082, 24.704], [-13.793, 16.464, 24.704], [-16.667, 16.847, 24.704], [-12.038, 18.757, 24.704], [-14.912, 19.139, 24.704], [-5.807, 10.35, 24.704], [-4.052, 12.643, 24.704]]}, "structure_relaxed_by_DFT": {"cell_angstrom": [[3.511, 4.586, 0.0], [-11.979, 9.171, 0.0], [0.0, 0.0, 30.204]], "elements": ["Ta", "Ta", "Ta", "Ta", "B", "B", "B", "B", "Ta", "Ta", "Ta", "Ta", "Ta", "Ta", "Ta", "Ta", "B", "B", "B", "B", "Ta", "Ta", "Ta", "Ta", "Ta", "Ta", "Ta", "Ta", "B", "B", "B", "B", "Ta", "Ta", "Ta", "Ta", "Ta", "Ta", "Ta", "Ta", "B", "B", "B", "B", "Ta", "Ta", "Ta", "Ta", "Ta", "Ta", "Ta", "Ta", "B", "B", "B", "B", "Ta", "Ta", "Ta", "Ta", "Ta", "Ta", "Ta", "Ta", "B", "B", "B", "B", "Ta", "Ta", "Ta", "Ta", "Ag", "Ag", "Ag", "Ag", "Ag", "Ag", "Ag", "Ag", "Ag", "Ag", "Ag", "Ag", "Ag", "Ag", "Ag", "Ag", "Ag", "Ag", "Ag", "Ag", "Ag", "Ag", "Ag", "Ag", "Ag", "Ag", "Ag", "Ag", "Ag", "Ag", "Ag", "Ag", "Ag", "Ag", "Ag", "Ag", "Ag", "Ag", "Ag", "Ag", "Ag", "Ag", "Ag", "Ag", "Ag", "Ag", "Ag", "Ag"], "positions_angstrom": [[-3.251, 8.539, 5.5], [-8.001, 8.539, 5.5], [2.738, 3.954, 5.5], [-2.012, 3.954, 5.5], [-5.694, 8.023, 5.976], [-10.444, 8.023, 5.976], [0.295, 3.438, 5.976], [-4.455, 3.438, 5.976], [-4.429, 5.758, 6.018], [-5.669, 10.343, 6.018], [-10.419, 10.343, 6.018], [0.321, 5.758, 6.018], [-2.055, 6.34, 7.234], [-6.805, 6.34, 7.234], [-8.044, 10.926, 7.234], [-0.816, 1.755, 7.234], [-6.669, 8.757, 7.446], [-11.419, 8.757, 7.446], [-0.68, 4.171, 7.446], [-5.43, 4.171, 7.446], [-4.363, 8.269, 7.908], [-9.113, 8.269, 7.908], [1.626, 3.683, 7.908], [-3.124, 3.683, 7.908], [-4.492, 5.802, 9.08], [-5.731, 10.388, 9.08], [-10.481, 10.388, 9.08], [0.258, 5.802, 9.08], [-2.155, 5.293, 9.565], [-6.905, 5.293, 9.565], [-8.145, 9.879, 9.565], [-0.916, 0.708, 9.565], [-2.101, 7.669, 9.727], [-6.851, 7.669, 9.727], [-8.09, 12.255, 9.727], [-0.862, 3.084, 9.727], [-4.498, 8.223, 10.985], [-9.254, 8.221, 10.994], [1.486, 3.638, 10.99], [-3.261, 3.643, 11.006], [-3.194, 6.049, 11.126], [-4.431, 10.626, 11.104], [-9.19, 10.626, 11.117], [1.553, 6.045, 11.122], [-5.626, 5.548, 11.621], [-6.875, 10.13, 11.615], [0.358, 0.956, 11.62], [-0.875, 5.554, 11.631], [-2.22, 7.675, 12.811], [-7.0, 7.666, 12.78], [-8.234, 12.239, 12.786], [-0.999, 3.082, 12.793], [-4.682, 7.182, 13.254], [-5.938, 11.738, 13.29], [1.3, 2.564, 13.271], [0.082, 7.179, 13.323], [-3.296, 5.022, 13.457], [-4.581, 9.601, 13.416], [-9.294, 9.578, 13.441], [1.421, 4.996, 13.444], [-5.689, 5.632, 14.742], [-6.952, 10.168, 14.849], [0.292, 0.956, 14.727], [-0.95, 5.611, 14.816], [-5.68, 7.943, 14.654], [-6.901, 12.497, 14.666], [0.321, 3.317, 14.704], [-0.895, 7.946, 14.739], [-3.399, 7.532, 15.234], [-8.095, 7.263, 15.25], [-9.359, 11.935, 15.244], [-2.016, 2.738, 15.264], [-8.602, 10.673, 17.571], [-6.885, 13.038, 16.95], [-9.661, 13.612, 17.465], [-12.786, 13.716, 17.51], [-7.93, 15.847, 17.349], [-11.013, 15.982, 17.812], [-13.719, 16.382, 17.453], [-16.828, 16.558, 17.539], [-11.983, 18.655, 16.601], [-15.027, 18.912, 17.411], [-5.752, 10.415, 17.539], [-3.988, 12.752, 17.725], [-7.328, 9.745, 19.961], [-5.625, 12.033, 19.872], [-8.454, 12.411, 19.811], [-11.307, 12.799, 19.805], [-6.718, 14.676, 19.784], [-9.521, 15.087, 19.923], [-12.52, 15.413, 19.962], [-15.342, 15.798, 19.796], [-10.732, 17.749, 19.897], [-13.566, 18.098, 19.766], [-16.481, 18.429, 19.839], [-14.736, 20.706, 19.916], [-6.023, 8.689, 22.202], [-4.268, 10.982, 22.202], [-7.142, 11.364, 22.202], [-10.016, 11.746, 22.202], [-5.386, 13.657, 22.202], [-8.261, 14.039, 22.202], [-11.135, 14.421, 22.202], [-14.009, 14.803, 22.202], [-9.379, 16.714, 22.202], [-12.254, 17.096, 22.202], [-15.128, 17.478, 22.202], [-13.372, 19.771, 22.202], [-8.685, 10.727, 24.554], [-6.93, 13.02, 24.554], [-9.804, 13.402, 24.554], [-12.678, 13.784, 24.554], [-8.048, 15.695, 24.554], [-10.922, 16.077, 24.554], [-13.797, 16.459, 24.554], [-16.671, 16.841, 24.554], [-12.041, 18.752, 24.554], [-14.915, 19.134, 24.554], [-5.811, 10.345, 24.554], [-4.056, 12.638, 24.554]]}, "work_of_adhesion_is_capped": "The calculated work to part is larger than the metal's own work of cohesion, so the work of adhesion is the latter. The work to part is the interface's, and a margin of under about 0.1 J/m² doesn't settle which would break first.", "run_times": ["search of a film's placings with PET-MAD (120 atoms): 99 s on 16 vCPUs (AMD EPYC).", "r²SCAN+rVV10 relaxation of a slab, 5 runs (48 to 120 atoms): 60 to 687 s each on 16 vCPUs (AMD EPYC, Intel Xeon)."]}